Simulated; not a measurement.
{"formula": "Mg2MnPd3", "space_group": "C2/m", "property": "altermagnetism and spin splitting", "method": {"name": "r²SCAN", "program": "dft", "known_error": "Its classing of a given order agreed with a second analysis for all 137 antiferromagnets in our tests, so it is as sure as the calculated order and structure."}, "notes": ["The remaining notes are on the crystal's structure and ground state.", "r²SCAN can give a metal moments that are too large, or that the real one lacks, and can choose the wrong order."], "caution": "The crystal's structure or ground state is in some doubt; see the notes after the results.", "structure": {"cell": {"a": 8.025, "b": 4.256, "c": 10.896, "beta": 96.55}, "sites": [["Mg", "2a", 0, 0, 0], ["Mg", "2c", 0, 0, 0.5], ["Mg", "4i", 0.3288, 0, 0.3316], ["Mn", "4i", 0.3365, 0, 0.8337], ["Pd", "4i", 0.0044, 0, 0.7527], ["Pd", "4i", 0.3318, 0, 0.0828], ["Pd", "4i", 0.3356, 0, 0.5853]], "relaxed_in": "r²SCAN", "starting_structure": "a calculated one from the Alexandria database"}, "values": {"is_altermagnet": false, "largest_spin_moment_within_a_sphere_μB": 4.19}, "ground_state": {"method": "r²SCAN", "program": "dft", "energy_above_hull_meV_per_atom": 21, "magnetic_order": "antiferromagnetic"}, "notes_on_the_results": {"notes": ["In the calculated order, spins are parallel out to 4.26 Å, and opposed in all of the Mn–Mn pairs at 4.55 Å and in none at 6.00 Å. The real crystal's pattern can be another.", "It isn't an altermagnet, since a translation takes one spin's atoms to the other's, which makes the two spins' bands the same at every k-point. None of the orders that were searched is one.", "The remaining notes are on the crystal's structure and ground state.", "The crystal's relaxation began in space group P-3m1 with 12 atoms in the primitive cell, and didn't keep that symmetry.", "Against the structure on which the magnetic orders were first compared, the lowest one's relaxation strains the crystal by up to 8.1%."]}}